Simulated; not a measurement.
{"formula": "Ba3Fe2Ge4O14", "space_group": "C2", "property": "relaxed structure and formation energy", "method": {"name": "r²SCAN+U (U = 2.5 eV on Fe)", "program": "dft", "known_error": "On oxides and halides with a U in our tests, it missed measured formation enthalpies by 0.03 eV per atom and volumes by 1% on average. Its competing phases and elements may have used any of our builds. Put on one zero, their energies agreed within 0.13 meV per atom in nine of ten, but about one magnetic run in fifty ended in another state."}, "notes": ["A learned potential took the relaxation's first steps, and DFT finished it. No distortion of lower symmetry was looked for, except any that an order of spins or orbitals brings, so the crystal may be unstable against one.", "The hull is built from a list of measured and predicted phases of these elements, in the same method. Most of those were relaxed by a learned potential and then loosely by DFT, which in a few left the potential's cell as it was.", "The energies of the metals with a U, and of O₂, F₂ and Cl₂, each have a shift that is fitted to measured formation enthalpies.", "A label such as Ba1 counts that element's sites, in the structure's order.", "The formation energy is relative to bcc Ba, Fe's fitted energy, diamond Ge and O₂'s fitted energy.", "Our list of phases has no other structure of this formula, so none was compared.", "The relaxed crystal is itself among the listed phases, one from the Materials Project.", "In our tests on oxides, the gap in r²SCAN with a U missed measured ones by 0.5 eV on average, and was about as often too wide as too narrow.", "r²SCAN+U can choose the wrong magnetic order, or give one to a crystal that really has none."], "caution": "Some of these results are doubtful; see the notes after them.", "values": {"formation_energy_eV_per_atom": -2.313, "energy_above_hull_meV_per_atom": 4, "band_gap_eV": 2.68, "gap_is_direct": false, "least_direct_gap_eV": 2.71, "density_g_per_cm3": 5.17, "volume_Å3_per_atom": 14.49, "magnetic_order": "ferrimagnetic", "kind_of_order_is_decided_in_this_method": true, "net_moment_μB_per_formula_unit": 0.0, "dimensions_of_bonding": 3, "is_polar": true, "nearest_neighbours_Å": {"Ge–O": 1.71, "Fe–O": 1.84, "Ba–O": 2.58}, "neighbours": {"Ba1": "8 O (6 at 2.64 to 2.77 and 2 at 3.19 Å) [2 more O at 3.79 Å]", "Ba2": "8 O at 2.58 to 2.96 Å", "Fe1": "6 O (2 at 1.94, 2 at 2.10 and 2 at 2.11 Å) [FeO₆ octahedron, angles 85 to 97°]", "Fe2": "4 O (2 at 1.84 and 2 at 1.98 Å) [FeO₄, with angles of 99, 103, 104 and 138°]", "Ge1 and Ge2": "4 O at 1.71 to 1.82 Å [GeO₄ tetrahedron, angles 102 to 130°]", "O1 and O4": "1 Ge at 1.73 Å, 1 Fe at 2.10 to 2.11 Å (Ge–O–Fe 120 to 129°) and 1 Ba at 2.64 to 2.65 Å", "O2": "2 Fe at 1.84 and 1.94 Å (120° apart) and 1 Ba at 2.58 Å", "O3": "1 Ge at 1.75 Å, 1 Fe at 1.98 Å (Ge–O–Fe 130°) and 2 Ba at 2.74 and 2.92 Å", "O5": "2 Ge at 1.79 and 1.82 Å (129° apart) and 2 Ba at 2.80 and 3.19 Å", "O6": "1 Ge at 1.71 Å and 3 Ba (2 at 2.73 and 1 at 2.77 Å)", "O7": "2 Ge at 1.79 and 1.82 Å (130° apart) and 2 Ba at 2.82 and 2.96 Å"}, "shortest_distances_of_other_pairs_Å": {"Ge–Ge": 3.26, "Fe–Fe": 3.28, "Fe–Ge": 3.31, "Ba–Fe": 3.55, "Ba–Ge": 3.59}, "lowest_mixture_of_other_formulas": [{"formula": "BaGeO3", "space_group": "C2/c", "share_of_atoms": 0.58, "formation_energy_eV_per_atom": -2.59, "structure_is_from": "OQMD"}, {"formula": "Fe2O3", "space_group": "R-3c", "share_of_atoms": 0.217, "formation_energy_eV_per_atom": -1.703, "structure_is_from": "the Materials Project"}, {"formula": "BaGe4O9", "space_group": "P321", "share_of_atoms": 0.203, "formation_energy_eV_per_atom": -2.192, "structure_is_from": "the Materials Project"}], "energy_above_that_mixture_meV_per_atom": 4}, "structure": {"cell": {"a": 14.935, "b": 8.477, "c": 5.266, "beta": 90.92}, "sites": [["Ba", "2a", 0, 0, 0], ["Ba", "4c", 0.2066, 0.3582, 0.9925], ["Fe", "2a", 0, 0.5645, 0], ["Fe", "2b", 0, 0.3345, 0.5], ["Ge", "4c", 0.1238, 0.6891, 0.4878], ["Ge", "4c", 0.168, 0.0658, 0.5091], ["O", "4c", 0.055, 0.7409, 0.2346], ["O", "4c", 0.0588, 0.413, 0.2224], ["O", "4c", 0.0866, 0.1826, 0.6517], ["O", "4c", 0.1047, 0.5619, 0.737], ["O", "4c", 0.1547, 0.8736, 0.6435], ["O", "4c", 0.1701, 0.0672, 0.1854], ["O", "4c", 0.2286, 0.6285, 0.345]], "relaxed_in": "r²SCAN+U (U = 2.5 eV on Fe)", "before_relaxation": {"source": "a calculated one from the Alexandria database", "space_group": "C2", "cell": {"a": 15.227, "b": 8.348, "c": 5.411, "beta": 92.18}, "sites": [["Ba", "2a", 0, 0, 0], ["Ba", "4c", 0.2064, 0.3389, 0.9873], ["Fe", "2a", 0, 0.544, 0], ["Fe", "2b", 0, 0.3391, 0.5], ["Ge", "4c", 0.1244, 0.6642, 0.4682], ["Ge", "4c", 0.1663, 0.0458, 0.508], ["O", "4c", 0.0596, 0.7225, 0.2104], ["O", "4c", 0.0621, 0.3837, 0.2064], ["O", "4c", 0.0864, 0.1652, 0.645], ["O", "4c", 0.0927, 0.5258, 0.6933], ["O", "4c", 0.1539, 0.8468, 0.6405], ["O", "4c", 0.1731, 0.0473, 0.1909], ["O", "4c", 0.2295, 0.6041, 0.3385]]}}, "notes_on_the_results": {"notes": ["The crystal's relaxation moved far from the starting structure.", "Through its 8 O, each Ba shares edges with 4 Ba, 1 Fe and 2 Ge, and corners with 2 Fe and 6 Ge. Through its 6 O, Fe1 shares edges with 3 Ba, and corners with 2 Fe (Fe–O–Fe 120°) and 4 Ge. Through its 4 O, Fe2 shares corners with 6 Ba, 2 Fe (Fe–O–Fe 120°) and 2 Ge. Through its 4 O, Ge1 shares corners with 6 Ba, 2 Fe and 2 Ge (Ge–O–Ge 129 to 130°). Through its 4 O, Ge2 shares edges with 3 Ba, and corners with 3 Ba, 1 Fe and 2 Ge (Ge–O–Ge 129 to 130°).", "Occupations of the d shells' natural orbitals, out of 1 for each spin, with U = 2.5 eV on Fe: Fe1, majority 1.00 × 2, 0.99 × 3 and minority 0.28, 0.22, 0.10, 0.09, 0.08; Fe2, majority 1.00, 0.99 × 3, 0.98 and minority 0.25, 0.21, 0.16 × 2, 0.08.", "The band gap runs from the top of the valence bands at Γ in the spin of the positive moments to the bottom of the conduction bands at Γ in the other. The least direct gap within one spin lies at Γ."]}, "run_times": {"relaxation_and_ground_state": ["The learned potential PET-OMat, first guess at the structure, which DFT may not use (23 atoms): 15 s on 4 vCPUs (AMD EPYC).", "r²SCAN+U single point, 7 runs (23 atoms): from 13 s (24 k-points, light settings) to 61 s (32 k-points, spin-polarised) on 4 vCPUs (AMD EPYC), summing to 3.4 min.", "r²SCAN+U single point, 19 runs (spin-polarised): from 12 s (23 atoms, 36 k-points, light settings) to 1.8 min (46 atoms, 72 k-points) on 16 vCPUs (AMD EPYC), summing to 8.4 min.", "r²SCAN+U relaxation, 3 runs (spin-polarised): from 24 s (23 atoms, 32 k-points, 6 steps) to 92 s (46 atoms, 16 k-points, 8 steps) on 16 vCPUs (AMD EPYC), summing to 2.5 min.", "r²SCAN+U single point with band energies, 2 runs (23 atoms, 144 k-points, spin-polarised): 44 s (bands at 11 k-points) and 65 s (bands at 76 k-points) on 16 vCPUs (AMD EPYC).", "Together these used 3.6 vCPU-hours."]}}